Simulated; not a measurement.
{"formula": "AgCuF4", "space_group": "I4/mcm", "property": "elastic stiffness", "method": {"name": "r²SCAN, from the stresses under strains of about 1% with the atoms relaxed, at 0 K", "program": "dft", "known_error": "In our tests of r²SCAN on semiconductors and insulators without moments, the bulk modulus was typically 6% from the measured one (167 crystals), and the shear modulus 4%, mostly too high (57). The strained cells have tetrahedra with Blöchl's correction."}, "notes": ["The constants are the independent ones, in Voigt's notation, with x along a and y in the plane of a and b.", "The first three moduli are a polycrystal's, as Hill's means of Reuss's and Voigt's bounds, and they give the sound speeds and the Debye temperature. The hydrostatic bulk modulus is a single crystal's, in the limit of zero pressure. The minimum conductivity is Cahill's estimate of what vibrations alone would carry in the same solid fully disordered, at high temperature, and isn't the crystal's.", "An elastically stable crystal can still have unstable vibrations."], "caution": "The crystal's structure or ground state is in some doubt; see the notes after the results.", "structure": {"cell": {"a": 5.409, "c": 10.406}, "sites": [["Ag", "4a", 0, 0, 0.25], ["Cu", "4d", 0, 0.5, 0], ["F", "16l", 0.1672, 0.6672, 0.1203]], "relaxed_in": "r²SCAN", "starting_structure": "a calculated one from the Open Quantum Materials Database"}, "values": {"bulk_modulus_GPa": 64.6, "shear_modulus_GPa": 18.5, "young_modulus_GPa": 50.5, "poisson_ratio": 0.37, "elastically_stable": true, "elastic_constants_GPa": {"C11": 83.2, "C12": 44.0, "C13": 56.5, "C33": 118, "C44": 13.6, "C66": 26.4}, "density_g_per_cm3": 5.4, "hydrostatic_bulk_modulus_GPa": 62.8, "bulk_modulus_bounds_GPa": [62.8, 66.5], "shear_modulus_bounds_GPa": [17.7, 19.2], "universal_anisotropy_index": 0.48, "bulk_over_shear_modulus": 3.5, "young_moduli_along_x_y_z_GPa": [51.0, 51.0, 67.5], "linear_compressibilities_along_x_y_z_per_TPa": [7.13, 7.13, 1.65], "longitudinal_sound_speed_km_per_s": 4.07, "transverse_sound_speed_km_per_s": 1.85, "mean_sound_speed_km_per_s": 2.08, "debye_temperature_K": 266, "minimum_lattice_thermal_conductivity_W_per_m_K": 0.79}, "ground_state": {"method": "r²SCAN", "program": "dft", "energy_above_hull_meV_per_atom": 48, "magnetic_order": "none"}, "notes_on_the_results": {"notes": ["The remaining notes are on the crystal's structure and ground state.", "In r²SCAN, a gap as narrow as this crystal's is often half the real one, or less."]}, "run_times": {"this_property": ["r²SCAN relaxation in a fixed cell for the elastic constants, 5 runs (12 atoms, 13×13×13 k-mesh): from 15 s (2 steps) to 66 s (6 steps) on 16 vCPUs (AMD EPYC), summing to 3.2 min.", "r²SCAN single point for the elastic constants (12 atoms, 13×13×13 k-mesh): 10 s on 16 vCPUs (AMD EPYC).", "Together these used 54 vCPU-minutes."]}}